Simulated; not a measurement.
{"formula": "C13H10BrNO2", "space_group": "P-1", "property": "electric field gradients and quadrupole couplings", "method": {"name": "r²SCAN+rVV10", "program": "dft", "known_error": "In our tests on 74 crystals, 83 quadrupole couplings of various elements lay typically 10% from the measured ones, and within 25% four times in five, though small ones can be far off."}, "notes": ["The gradients are for atoms at rest. Vzz is the tensor's principal value of largest size. A coupling is the size of eQVzz/h, for the isotope's tabulated quadrupole moment Q (Stone, IAEA, INDC(NDS)-0833, 2021). A site's number counts its element's sites in the structure's order.", "Our tests had no ²H, and no ¹⁴N in a molecule. Where water or a CH₃, NH₃ or NH₄ group turns, a measured coupling is an average, and can be far smaller.", "The remaining notes are on the crystal's structure and ground state.", "In a crystal of molecules, the gap in r²SCAN+rVV10 was typically 35 to 45% narrower than by G₀W₀ in our tests."], "caution": "Some of these results are doubtful; see the notes after them.", "structure": {"cell": {"a": 3.767, "b": 11.147, "c": 13.233, "alpha": 90.78, "beta": 90.58, "gamma": 98.86}, "sites": [["C", "2i", 0.0168, 0.0137, 0.2119], ["C", "2i", 0.0422, 0.4724, 0.7901], ["C", "2i", 0.0587, 0.9212, 0.28], ["C", "2i", 0.0788, 0.2017, 0.7465], ["C", "2i", 0.1126, 0.4183, 0.698], ["C", "2i", 0.1064, 0.5977, 0.7992], ["C", "2i", 0.1586, 0.0111, 0.8795], ["C", "2i", 0.2377, 0.4921, 0.6172], ["C", "2i", 0.2392, 0.6724, 0.721], ["C", "2i", 0.246, 0.9544, 0.3755], ["C", "2i", 0.2603, 0.2245, 0.8399], ["C", "2i", 0.299, 0.1312, 0.9044], ["C", "2i", 0.3006, 0.6174, 0.6291], ["H", "2i", 0.0493, 0.7366, 0.3888], ["H", "2i", 0.0676, 0.5817, 0.1472], ["H", "2i", 0.127, 0.1061, 0.2329], ["H", "2i", 0.1874, 0.9384, 0.9307], ["H", "2i", 0.2844, 0.4497, 0.5454], ["H", "2i", 0.2924, 0.77, 0.7303], ["H", "2i", 0.3782, 0.3164, 0.8603], ["H", "2i", 0.4436, 0.1527, 0.9752], ["H", "2i", 0.504, 0.0849, 0.4549], ["H", "2i", 0.4026, 0.6741, 0.5666], ["O", "2i", 0.2826, 0.8798, 0.443], ["O", "2i", 0.3763, 0.0704, 0.3873], ["N", "2i", 0.043, 0.293, 0.6809], ["Br", "2i", 0.0085, 0.3309, 0.0763]], "relaxed_in": "r²SCAN+rVV10", "starting_structure": "a measured one from the Crystallography Open Database"}, "values": {"sites": {"C1": {"Vzz_1e21_V_per_m2": 3.5, "asymmetry": 0.26}, "C2": {"Vzz_1e21_V_per_m2": 1.81, "asymmetry": 0.17}, "C3": {"Vzz_1e21_V_per_m2": -0.99, "asymmetry": 0.33}, "C4": {"Vzz_1e21_V_per_m2": -2.82, "asymmetry": 0.7}, "C5": {"Vzz_1e21_V_per_m2": -2.8, "asymmetry": 0.22}, "C6": {"Vzz_1e21_V_per_m2": -3.54, "asymmetry": 0.6}, "C7": {"Vzz_1e21_V_per_m2": 2.36, "asymmetry": 0.11}, "C8": {"Vzz_1e21_V_per_m2": 2.04, "asymmetry": 0.34}, "C9": {"Vzz_1e21_V_per_m2": 2.19, "asymmetry": 0.27}, "C10": {"Vzz_1e21_V_per_m2": 3.43, "asymmetry": 0.93}, "C11": {"Vzz_1e21_V_per_m2": 1.86, "asymmetry": 0.49}, "C12": {"Vzz_1e21_V_per_m2": 3.65, "asymmetry": 0.09}, "C13": {"Vzz_1e21_V_per_m2": 2.94, "asymmetry": 0.15}, "H1": {"Vzz_1e21_V_per_m2": 3.25, "asymmetry": 0.21, "isotope": "2H", "quadrupole_coupling_size_MHz": 0.225, "highest_NQR_line_MHz": 0.18}, "H2": {"Vzz_1e21_V_per_m2": 2.9, "asymmetry": 0.07, "isotope": "2H", "quadrupole_coupling_size_MHz": 0.2, "highest_NQR_line_MHz": 0.154}, "H3": {"Vzz_1e21_V_per_m2": 2.87, "asymmetry": 0.04, "isotope": "2H", "quadrupole_coupling_size_MHz": 0.199, "highest_NQR_line_MHz": 0.151}, "H4": {"Vzz_1e21_V_per_m2": 2.94, "asymmetry": 0.07, "isotope": "2H", "quadrupole_coupling_size_MHz": 0.203, "highest_NQR_line_MHz": 0.156}, "H5": {"Vzz_1e21_V_per_m2": 2.89, "asymmetry": 0.09, "isotope": "2H", "quadrupole_coupling_size_MHz": 0.2, "highest_NQR_line_MHz": 0.154}, "H6": {"Vzz_1e21_V_per_m2": 2.89, "asymmetry": 0.07, "isotope": "2H", "quadrupole_coupling_size_MHz": 0.2, "highest_NQR_line_MHz": 0.153}, "H7": {"Vzz_1e21_V_per_m2": 2.91, "asymmetry": 0.07, "isotope": "2H", "quadrupole_coupling_size_MHz": 0.201, "highest_NQR_line_MHz": 0.154}, "H8": {"Vzz_1e21_V_per_m2": 2.85, "asymmetry": 0.05, "isotope": "2H", "quadrupole_coupling_size_MHz": 0.197, "highest_NQR_line_MHz": 0.15}, "H9": {"Vzz_1e21_V_per_m2": 2.35, "asymmetry": 0.18, "isotope": "2H", "quadrupole_coupling_size_MHz": 0.162, "highest_NQR_line_MHz": 0.129}, "H10": {"Vzz_1e21_V_per_m2": 2.88, "asymmetry": 0.06, "isotope": "2H", "quadrupole_coupling_size_MHz": 0.199, "highest_NQR_line_MHz": 0.152}, "O1": {"Vzz_1e21_V_per_m2": -12.2, "asymmetry": 0.61, "isotope": "17O", "quadrupole_coupling_size_MHz": 7.57, "highest_NQR_line_MHz": 2.14}, "O2": {"Vzz_1e21_V_per_m2": 12.9, "asymmetry": 0.2, "isotope": "17O", "quadrupole_coupling_size_MHz": 7.99, "highest_NQR_line_MHz": 2.38}, "N": {"Vzz_1e21_V_per_m2": -8.36, "asymmetry": 0.41, "isotope": "14N", "quadrupole_coupling_size_MHz": 4.13, "highest_NQR_line_MHz": 3.52}, "Br": {"Vzz_1e21_V_per_m2": 73.5, "asymmetry": 0.05, "Vzz_axis": "towards a neighbouring C", "isotope": "79Br", "quadrupole_coupling_size_MHz": 549, "highest_NQR_line_MHz": 274}}}, "ground_state": {"method": "r²SCAN+rVV10", "program": "dft", "energy_above_hull_meV_per_atom": 234, "magnetic_order": "none"}, "notes_on_the_results": {"notes": ["By Löwdin's projections, Br's p orbital along the axis of Vzz holds 1.21 electrons, and the two across it 1.94 each on average. These counts move charge from anions to cations, so they compare only between sites with like neighbours, and to about 0.03 electron. In our tests such counts followed large changes of a gradient, but not always those of about 10%.", "Where the asymmetry is near 1, Vzz's sign and axis say little."]}, "run_times": {"this_property": ["r²SCAN+rVV10 single point with electric field gradients (54 atoms, 80 k-points): 28 s on 16 vCPUs (Intel Xeon).", "r²SCAN+rVV10 single point (54 atoms, 80 k-points): 71 s on 16 vCPUs (Intel Xeon).", "Together these used 26 vCPU-minutes."]}}